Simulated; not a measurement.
{"formula": "CuAuAl4", "space_group": "P4/mmm", "property": "electric field gradients and quadrupole couplings", "method": {"name": "r²SCAN", "program": "dft", "known_error": "These runs use's own PAW data, which differ from the ground state's."}, "notes": ["The gradients are for atoms at rest. Vzz is the tensor's principal value of largest size. A coupling is the size of eQVzz/h, for the isotope's tabulated quadrupole moment Q (Stone, IAEA, INDC(NDS)-0833, 2021).", "Spin–orbit coupling is left out, which can move the gradients at and beside Au. In our tests it moved some heavy elements' by next to nothing, and Bi's in Bi₂Se₃ by over half."], "caution": "Some of these results are doubtful; see the notes after them.", "structure": {"cell": {"a": 4.121, "c": 5.977}, "sites": [["Cu", "1a", 0, 0, 0], ["Au", "1d", 0.5, 0.5, 0.5], ["Al", "4i", 0, 0.5, 0.2333]], "relaxed_in": "r²SCAN", "starting_structure": "a calculated one from the Alexandria database"}, "values": {"sites": {"Cu": {"Vzz_1e21_V_per_m2": null}, "Au": {"Vzz_1e21_V_per_m2": -9.48, "asymmetry": 0.0, "Vzz_axis": "along c", "isotope": "197Au", "quadrupole_coupling_size_MHz": 125, "highest_NQR_line_MHz": 62.7}, "Al": {"Vzz_1e21_V_per_m2": 0.65, "asymmetry": 0.65, "isotope": "27Al", "quadrupole_coupling_size_MHz": 2.3, "highest_NQR_line_MHz": 0.644}}}, "ground_state": {"method": "r²SCAN", "program": "dft", "energy_above_hull_meV_per_atom": 5, "magnetic_order": "none"}, "notes_on_the_results": {"notes": ["In 10²¹ V/m², Vzz comes out as +0.31 (asymmetry 0.00) at Cu. That isn't given as a value, since it changes much with the k-points.", "By Löwdin's projections in the DFT code, Au's d orbitals hold 9.50 electrons, and dxy + dx²−y² − (dxz + dyz)/2 − dz² is +0.03, with z along the axis of Vzz. These counts move charge from anions to cations, so they compare only between sites with like neighbours, and to about 0.03 electron. A positive imbalance makes Vzz more positive, but uneven p orbitals, which aren't counted, often outweigh it.", "The gradient at Au is less sure than the known error says. Those of linear gold(I) were 11 to 38% too small, and those of square-planar gold(III) up to 1.9 mm/s off, most of all where the measured one is near zero.", "At Al, a coarser mesh of k-points may change the gradient by up to a quarter, or by 0.04 × 10²¹ V/m² where it is small."]}, "run_times": {"this_property": ["r²SCAN single point with electric field gradients (6 atoms, 3,920 k-points): 36 s on 4 vCPUs (Intel Xeon).", "r²SCAN single point with electric field gradients on a coarser k-mesh as a check (6 atoms, 1,792 k-points): 13 s on 4 vCPUs (Intel Xeon).", "r²SCAN single point (6 atoms, 864 k-points): 9 s on 4 vCPUs (AMD EPYC).", "Together these used 3.9 vCPU-minutes."]}}